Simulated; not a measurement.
{"formula": "VB2", "space_group": "P6/mmm", "property": "relaxed structure and ground state", "method": {"name": "SCAN", "program": "VASP 6.6.1", "in_general": "The crystal is relaxed with density functional theory in VASP, a plane-wave PAW code, using SCAN, a meta-GGA functional, with spin. DFT starts from a learned potential's guess (PET-MAD or PET-OMat) where that lies near the starting structure, and from the starting structure too where the guess goes far. A few collinear magnetic orders are tried wherever a moment survives, and the relaxation keeps the starting symmetry unless such an order lowers it. All this is at 0 K, for perfectly ordered crystals, without zero-point energy, spin–orbit coupling, a Hubbard U or long-range dispersion forces. VASP gives the energies, forces and stresses, and our own optimiser moves the atoms and the cell, with the stress corrected for the finite cutoff."}, "values": {"volume_Å3_per_atom": 7.71, "density_g_per_cm3": 5.21, "formation_energy_eV_per_atom": -0.744, "band_gap_eV": 0.0, "magnetic_order": "none"}, "structure": {"cell": {"a": 2.977, "c": 3.015}, "sites": [["V", "1a", 0, 0, 0], ["B", "2d", "1/3", "2/3", 0.5]], "relaxed_in": "SCAN", "starting_structure": "a measured one from the Crystallography Open Database", "before_relaxation": {"space_group": "P6/mmm", "cell": {"a": 2.998, "c": 3.056}, "sites": [["V", "1a", 0, 0, 0], ["B", "2d", "1/3", "2/3", 0.5]]}}, "measured": ["Measured at 295 K: a = 2.998 Å and c = 3.056 Å (Terlan et al., Acta Crystallographica B, 2015; COD 2107290). The relaxed volume is 2.7% smaller."], "notes_on_the_results": {"notes": ["Relaxed VB₂: space group P6/mmm, 3 atoms in the primitive cell, 7.71 Å³ per atom, 5.21 g/cm³", "Neighbours: V has 12 B at 2.29 Å and 8 V (6 at 2.98 and 2 at 3.02 Å). B has 3 B at 1.72 Å and 6 V at 2.29 Å.", "Formation energy: −0.744 eV per atom, from bcc V (space group Im-3m, ferromagnetic in SCAN, unlike the real metal) and α-rhombohedral B (space group R-3m).", "Magnetism: no moments. No lower state came from starting with parallel or opposed spins.", "Band gap (SCAN): none, so it is a metal. The density of states at the Fermi level, averaged over about 0.1 eV, is 0.40 per eV per atom."]}, "run_times": {"this_calculation": ["VASP, SCAN single point, 11 runs (light settings): from 22 s (3 atoms, 1,188 k-points) to 5.8 min (6 atoms, 648 k-points, spin-polarised) on 4 vCPUs, summing to 19 min.", "The learned potential PET-OMat, finite-difference Hessian to precondition DFT's relaxation, 2 runs (3 atoms): 10 to 11 s each on 4 vCPUs (AMD EPYC).", "VASP, SCAN relaxation (3 atoms, 10×10×10 k-mesh, 3 steps): 81 s on 4 vCPUs (Intel Xeon).", "VASP, SCAN relaxation (3 atoms, 18×18×18 k-mesh, 3 steps): 1.8 min on 16 vCPUs (Intel Xeon).", "VASP, SCAN single point with band energies (3 atoms, 13×13×13 k-mesh, bands at 340 k-points): 2.2 min on 4 vCPUs (AMD EPYC).", "Together these used 2.0 vCPU-hours."]}}